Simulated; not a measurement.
{"formula": "YZn3As3", "space_group": "P6_3/mmc", "property": "band gap under pressure", "method": {"name": "r²SCAN, from cells of slightly less and more volume with the shape and atoms relaxed, at 0 K", "program": "dft", "known_error": "In our tests of r²SCAN on nine mostly stiff crystals without moments, the gap's dE/d ln V was on average 1.0 eV from the measured one and its dE/dP 7 meV per GPa, though a soft crystal's error per GPa can be many times that."}, "caution": "Some of these results are doubtful; see the notes after them.", "structure": {"cell": {"a": 4.11, "c": 20.412}, "sites": [["Y", "2a", 0, 0, 0], ["Zn", "2c", "1/3", "2/3", 0.25], ["Zn", "4f", "1/3", "2/3", 0.6283], ["As", "2d", "1/3", "2/3", 0.75], ["As", "4f", "1/3", "2/3", 0.0841]], "relaxed_in": "r²SCAN", "starting_structure": "a calculated one, made by putting other elements into a structure from the Materials Project or the Crystallography Open Database and relaxing it with the learned potential PET-OMat"}, "values": {"gap_slope_with_pressure_meV_per_GPa": -28.9, "gap_slope_with_log_volume_eV": 2.1, "least_direct_gap_slope_with_log_volume_eV": -2.1, "hydrostatic_bulk_modulus_GPa": 72.5}, "ground_state": {"method": "r²SCAN", "program": "dft", "energy_above_hull_meV_per_atom": 0, "band_gap_eV": 0.41, "magnetic_order": "none"}, "notes_on_the_results": {"notes": ["With 2% less and more volume (steps of 0.02 in ln V), and the shape and atoms relaxed, the pressure changes by +1.51 and −1.39 GPa, which is a bulk modulus of 72.5 GPa. Each 1% of volume changes a by 0.29% and c by 0.43%.", "The r²SCAN gap changes by −43 meV when squeezed and by +41 meV when stretched, so dE/d ln V is 2.10 eV and dE/dP is −28.9 meV per GPa.", "The least direct gap changes by +39 meV when squeezed and by −45 meV when stretched, so its dE/d ln V is −2.10 eV and its dE/dP is 29.0 meV per GPa.", "Its elastic constants didn't settle whether the structure is mechanically stable, and these results are for it with its symmetry kept.", "The remaining notes are on the crystal's structure and ground state.", "Only estimates put some other structures of this formula higher, so one may still be lower. They rest partly on a stored DFT result in the DFT code's r²SCAN+rVV10, shifted by a fit to the scale of the DFT code's r²SCAN, and partly on a structure that a learned potential relaxed, and DFT didn't.", "In r²SCAN, a gap as narrow as this crystal's is often half the real one, or less."]}, "run_times": {"this_property": ["r²SCAN relaxation in a fixed cell, 5 runs (14 atoms, 162 k-points): from 7 s (2 steps) to 17 s (4 steps) on 16 vCPUs (AMD EPYC), summing to 58 s.", "r²SCAN single point with band energies, 3 runs (14 atoms, 128 k-points, bands at 27 k-points): 22 to 23 s each on 4 vCPUs (AMD EPYC), summing to 68 s.", "Together these used 20 vCPU-minutes."]}}